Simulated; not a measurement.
{"formula": "Ag3Sn4", "space_group": "C2/m", "property": "Bader charges", "method": {"name": "r²SCAN, with Bader's analysis of the density", "program": "our DFT code", "known_error": "In our tests on over 100 crystals, our DFT code's and VASP's mean charges of an element differed by 0.01 e in the median, and by about 0.3 e at most, in perchlorates, where our DFT code's match a calculation with all the electrons."}, "notes": ["Sites are numbered by element in the order of the structure's list, and are given only where an element's atoms differ by 0.05 e or more.", "A Bader charge is not an oxidation state: in a salt it's usually smaller, and in an alloy it also counts how the atoms share the space.", "Our own script averages the atoms' charges, and gives any maximum of the density on a bond between two like atoms of a non-metal or metalloid to those atoms.", "Electrons between the atoms, as in an electride, count as an atom's unless the density has a maximum there.", "The values leave out spin–orbit coupling.", "The remaining notes are on the crystal's structure and ground state.", "r²SCAN puts grey tin, the reference for Sn, about 0.1 eV per atom too far below white tin, the metal (against the real difference in Mehl et al., arXiv:2010.07168). So a metal's formation energy can be about 0.1 eV too high for each Sn atom, as our fit to measured intermetallics also finds, with a wide scatter. That changes its energy above the hull only where elemental Sn is a competing phase."], "values": {"mean_charges_e": {"Ag": -0.28, "Sn": 0.21}, "charges_of_unlike_sites_e": {"Ag1": -0.34, "Ag2": -0.25}, "mean_basin_volumes_Å3": {"Ag": 19.9, "Sn": 26.1}}, "structure": {"cell": {"a": 13.237, "b": 4.437, "c": 5.873, "beta": 107.9}, "sites": [["Ag", "2a", 0, 0, 0], ["Ag", "4i", 0.2147, 0, 0.3364], ["Sn", "4i", 0.1752, 0, 0.8186], ["Sn", "4i", 0.4402, 0, 0.6772]], "relaxed_in": "r²SCAN", "starting_structure": "a calculated one from the Alexandria database"}, "ground_state": {"method": "r²SCAN", "program": "our DFT code", "energy_above_hull_meV_per_atom": 108, "magnetic_order": "none"}, "run_times": {"this_property": ["Our DFT code, r²SCAN single point with Bader charges (7 atoms, 576 k-points): 11 s on 16 vCPUs (AMD EPYC)."]}}